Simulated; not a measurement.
{"material": "amorphous Ta₀.₇La₀.₃O₂.₂ on 4H-SiC", "family": "amorphous insulators on GaN and silicon carbide", "design": {"channel": "4H-SiC", "host": "Ta", "guest": "La", "share": 0.3, "nitrogen": 0}, "what": "one periodic stack of amorphous Ta₀.₇La₀.₃O₂.₂ and 4H-SiC(0001), with two interfaces", "formula": "La9Ta21C120H24O78Si120", "method": "Quenched from the melt with the learned potential PET-MAD, and partly relaxed in r²SCAN with the channel's inner planes held. The barriers use this stack's line-up, HSE06 edges for the channel, and dielectric-dependent PBE0 edges for the vibrating glass. The channel is two mirrored halves, whose backs are capped with hydrogen and face each other across a gap.", "check_against_measurements": {"summary": "Barriers for holes were compared with 18 photoemission values from three groups, mostly of simple oxides on GaN. A change of insulator within one group's values was 0.63 eV off, against 1.03 eV for predicting no change, but among the metal oxides alone it was hardly better than predicting no change. Barriers for electrons failed the same check (1.6 eV off, no better than no change), and oxynitrides, the interface's own dipole and the other properties are unchecked.", "properties": {"barrier for holes": {"bar": "missed, with an error in a change of 0.63 eV, where 0.5 was allowed and predicting no change gives 1.03", "least_change_taken_as_resolved": "0.65 eV"}}, "failed": {"barrier for electrons": "an error in a change of 1.63 eV, against a bar of 0.50 and 1.60 for predicting no change"}}, "caveats": ["The hybrid's gaps of these glasses can miss those of real films by about 2 eV either way. Silica's is 9.9 eV against a measured 8.9 (Afanas'ev and Stesmans, 2000), and MgO's barriers on GaN are 2.3 eV for holes and 0.1 for electrons, against a measured 1.2 and 2.8 (Supardan and colleagues, 2019)."], "caution": "Some of these results are doubtful; see the notes after them.", "quench_ps": 14.1, "barriers_ev": {"electrons": 0.317, "holes": 2.266}, "r2scan_gap_at_one_k_point_ev": 2.417, "largest_force_left_ev_angstrom": 0.746, "structure_from_learned_potential": {"lattice_angstrom": [[9.228, 5.328, 0.0], [-9.228, 5.328, 0.0], [0.0, 0.0, 46.134]], "sites_fractional": [["Si", 0.9979, 0.5005, 0.5922], ["Si", 0.1644, 0.8349, 0.5926], ["Si", 0.9935, 0.9978, 0.5949], ["Si", 0.165, 0.3324, 0.5957], ["Si", 0.3293, 0.6662, 0.5943], ["Si", 0.3319, 0.1685, 0.5955], ["Si", 0.502, 0.5016, 0.596], ["Si", 0.6643, 0.8334, 0.593], ["Si", 0.5022, 0.0045, 0.5949], ["Si", 0.6653, 0.3315, 0.5938], ["Si", 0.8336, 0.6683, 0.5932], ["Si", 0.8326, 0.1677, 0.5934], ["C", 0.1654, 0.6679, 0.5796], ["C", 0.334, 0.0021, 0.5812], ["C", 0.1631, 0.1648, 0.5815], ["C", 0.3335, 0.5005, 0.5818], ["C", 0.4966, 0.834, 0.5813], ["C", 0.4993, 0.3342, 0.5814], ["C", 0.6653, 0.6667, 0.5804], ["C", 0.8315, 0.0008, 0.5801], ["C", 0.6667, 0.1674, 0.5798], ["C", 0.8307, 0.4992, 0.58], ["C", 0.9989, 0.8357, 0.58], ["C", 0.9999, 0.3337, 0.5807], ["Si", 0.1667, 0.6669, 0.539], ["Si", 0.3338, 0.0007, 0.5398], ["Si", 0.1659, 0.1662, 0.5402], ["Si", 0.3336, 0.5, 0.5402], ["Si", 0.4991, 0.8334, 0.5398], ["Si", 0.4996, 0.3336, 0.54], ["Si", 0.6659, 0.6661, 0.5395], ["Si", 0.8334, 0.0003, 0.5393], ["Si", 0.6665, 0.1667, 0.5392], ["Si", 0.8325, 0.4995, 0.5392], ["Si", 0.9999, 0.8342, 0.5393], ["Si", 0.0002, 0.3332, 0.5395], ["C", 0.1667, 0.5, 0.5259], ["C", 0.3333, 0.8333, 0.5259], ["C", 0.1667, 1.0, 0.5259], ["C", 0.3333, 0.3333, 0.5259], ["C", 0.5, 0.6667, 0.5259], ["C", 0.5, 0.1667, 0.5259], ["C", 0.6667, 0.5, 0.5259], ["C", 0.8333, 0.8333, 0.5259], ["C", 0.6667, 1.0, 0.5259], ["C", 0.8333, 0.3333, 0.5259], ["C", 0.0, 0.6667, 0.5259], ["C", 0.0, 0.1667, 0.5259], ["Si", 0.1667, 0.5, 0.4849], ["Si", 0.3333, 0.8333, 0.4849], ["Si", 0.1667, 1.0, 0.4849], ["Si", 0.3333, 0.3333, 0.4849], ["Si", 0.5, 0.6667, 0.4849], ["Si", 0.5, 0.1667, 0.4849], ["Si", 0.6667, 0.5, 0.4849], ["Si", 0.8333, 0.8333, 0.4849], ["Si", 0.6667, 1.0, 0.4849], ["Si", 0.8333, 0.3333, 0.4849], ["Si", 0.0, 0.6667, 0.4849], ["Si", 0.0, 0.1667, 0.4849], ["C", 0.1667, 0.6667, 0.4712], ["C", 0.3333, 0.0, 0.4712], ["C", 0.1667, 0.1667, 0.4712], ["C", 0.3333, 0.5, 0.4712], ["C", 0.5, 0.8333, 0.4712], ["C", 0.5, 0.3333, 0.4712], ["C", 0.6667, 0.6667, 0.4712], ["C", 0.8333, 0.0, 0.4712], ["C", 0.6667, 0.1667, 0.4712], ["C", 0.8333, 0.5, 0.4712], ["C", 0.0, 0.8333, 0.4712], ["C", 0.0, 0.3333, 0.4712], ["Si", 0.1667, 0.6667, 0.4303], ["Si", 0.3333, 0.0, 0.4303], ["Si", 0.1667, 0.1667, 0.4303], ["Si", 0.3333, 0.5, 0.4303], ["Si", 0.5, 0.8333, 0.4303], ["Si", 0.5, 0.3333, 0.4303], ["Si", 0.6667, 0.6667, 0.4303], ["Si", 0.8333, 0.0, 0.4303], ["Si", 0.6667, 0.1667, 0.4303], ["Si", 0.8333, 0.5, 0.4303], ["Si", 0.0, 0.8333, 0.4303], ["Si", 0.0, 0.3333, 0.4303], ["C", 1.0, 0.5, 0.4168], ["C", 0.1667, 0.8333, 0.4168], ["C", 0.0, 0.0, 0.4168], ["C", 0.1667, 0.3333, 0.4168], ["C", 0.3333, 0.6667, 0.4168], ["C", 0.3333, 0.1667, 0.4168], ["C", 0.5, 0.5, 0.4168], ["C", 0.6667, 0.8333, 0.4168], ["C", 0.5, 1.0, 0.4168], ["C", 0.6667, 0.3333, 0.4168], ["C", 0.8333, 0.6667, 0.4168], ["C", 0.8333, 0.1667, 0.4168], ["Si", 1.0, 0.5, 0.3757], ["Si", 0.1667, 0.8333, 0.3757], ["Si", 0.0, 0.0, 0.3757], ["Si", 0.1667, 0.3333, 0.3757], ["Si", 0.3333, 0.6667, 0.3757], ["Si", 0.3333, 0.1667, 0.3757], ["Si", 0.5, 0.5, 0.3757], ["Si", 0.6667, 0.8333, 0.3757], ["Si", 0.5, 1.0, 0.3757], ["Si", 0.6667, 0.3333, 0.3757], ["Si", 0.8333, 0.6667, 0.3757], ["Si", 0.8333, 0.1667, 0.3757], ["C", 0.1667, 0.6667, 0.362], ["C", 0.3333, 0.0, 0.362], ["C", 0.1667, 0.1667, 0.362], ["C", 0.3333, 0.5, 0.362], ["C", 0.5, 0.8333, 0.362], ["C", 0.5, 0.3333, 0.362], ["C", 0.6667, 0.6667, 0.362], ["C", 0.8333, 0.0, 0.362], ["C", 0.6667, 0.1667, 0.362], ["C", 0.8333, 0.5, 0.362], ["C", 0.0, 0.8333, 0.362], ["C", 0.0, 0.3333, 0.362], ["H", 0.1667, 0.6667, 0.3388], ["H", 0.3333, 0.0, 0.3388], ["H", 0.1667, 0.1667, 0.3388], ["H", 0.3333, 0.5, 0.3388], ["H", 0.5, 0.8333, 0.3388], ["H", 0.5, 0.3333, 0.3388], ["H", 0.6667, 0.6667, 0.3388], ["H", 0.8333, 0.0, 0.3388], ["H", 0.6667, 0.1667, 0.3388], ["H", 0.8333, 0.5, 0.3388], ["H", 0.0, 0.8333, 0.3388], ["H", 0.0, 0.3333, 0.3388], ["Si", 0.0062, 0.506, 0.0024], ["Si", 0.1664, 0.8371, 0.0002], ["Si", 0.0012, 0.008, 0.9986], ["Si", 0.1701, 0.3408, 0.0003], ["Si", 0.336, 0.675, 0.9996], ["Si", 0.336, 0.1725, 0.9992], ["Si", 0.503, 0.5049, 0.9992], ["Si", 0.67, 0.8421, 0.9999], ["Si", 0.4999, 0.0047, 0.0002], ["Si", 0.6689, 0.3386, 0.0], ["Si", 0.8392, 0.67, 1.0], ["Si", 0.8384, 0.1761, 0.0015], ["C", 0.1705, 0.6737, 0.0145], ["C", 0.3333, 0.0039, 0.0134], ["C", 0.1686, 0.1724, 0.0129], ["C", 0.3363, 0.5071, 0.013], ["C", 0.5024, 0.8386, 0.0136], ["C", 0.5018, 0.338, 0.0135], ["C", 0.6713, 0.673, 0.0123], ["C", 0.8359, 0.0066, 0.0137], ["C", 0.6679, 0.1703, 0.0135], ["C", 0.8368, 0.5035, 0.0142], ["C", 0.0018, 0.8403, 0.013], ["C", 0.0043, 0.3392, 0.0148], ["Si", 0.1677, 0.6681, 0.055], ["Si", 0.3332, 0.0006, 0.0544], ["Si", 0.167, 0.1675, 0.0541], ["Si", 0.3338, 0.5012, 0.0542], ["Si", 0.5003, 0.834, 0.0545], ["Si", 0.5, 0.334, 0.0543], ["Si", 0.6675, 0.6677, 0.054], ["Si", 0.8338, 0.0008, 0.0546], ["Si", 0.6665, 0.167, 0.0545], ["Si", 0.8336, 0.5005, 0.0548], ["Si", 0.0003, 0.8348, 0.0542], ["Si", 0.0008, 0.334, 0.0552], ["C", 0.1667, 0.5, 0.0681], ["C", 0.3333, 0.8333, 0.0681], ["C", 0.1667, 1.0, 0.0681], ["C", 0.3333, 0.3333, 0.0681], ["C", 0.5, 0.6667, 0.0681], ["C", 0.5, 0.1667, 0.0681], ["C", 0.6667, 0.5, 0.0681], ["C", 0.8333, 0.8333, 0.0681], ["C", 0.6667, 1.0, 0.0681], ["C", 0.8333, 0.3333, 0.0681], ["C", 0.0, 0.6667, 0.0681], ["C", 0.0, 0.1667, 0.0681], ["Si", 0.1667, 0.5, 0.1092], ["Si", 0.3333, 0.8333, 0.1092], ["Si", 0.1667, 1.0, 0.1092], ["Si", 0.3333, 0.3333, 0.1092], ["Si", 0.5, 0.6667, 0.1092], ["Si", 0.5, 0.1667, 0.1092], ["Si", 0.6667, 0.5, 0.1092], ["Si", 0.8333, 0.8333, 0.1092], ["Si", 0.6667, 1.0, 0.1092], ["Si", 0.8333, 0.3333, 0.1092], ["Si", 0.0, 0.6667, 0.1092], ["Si", 0.0, 0.1667, 0.1092], ["C", 0.1667, 0.6667, 0.1228], ["C", 0.3333, 0.0, 0.1228], ["C", 0.1667, 0.1667, 0.1228], ["C", 0.3333, 0.5, 0.1228], ["C", 0.5, 0.8333, 0.1228], ["C", 0.5, 0.3333, 0.1228], ["C", 0.6667, 0.6667, 0.1228], ["C", 0.8333, 0.0, 0.1228], ["C", 0.6667, 0.1667, 0.1228], ["C", 0.8333, 0.5, 0.1228], ["C", 0.0, 0.8333, 0.1228], ["C", 0.0, 0.3333, 0.1228], ["Si", 0.1667, 0.6667, 0.1637], ["Si", 0.3333, 0.0, 0.1637], ["Si", 0.1667, 0.1667, 0.1637], ["Si", 0.3333, 0.5, 0.1637], ["Si", 0.5, 0.8333, 0.1637], ["Si", 0.5, 0.3333, 0.1637], ["Si", 0.6667, 0.6667, 0.1637], ["Si", 0.8333, 0.0, 0.1637], ["Si", 0.6667, 0.1667, 0.1637], ["Si", 0.8333, 0.5, 0.1637], ["Si", 0.0, 0.8333, 0.1637], ["Si", 0.0, 0.3333, 0.1637], ["C", 1.0, 0.5, 0.1773], ["C", 0.1667, 0.8333, 0.1773], ["C", 0.0, 0.0, 0.1773], ["C", 0.1667, 0.3333, 0.1773], ["C", 0.3333, 0.6667, 0.1773], ["C", 0.3333, 0.1667, 0.1773], ["C", 0.5, 0.5, 0.1773], ["C", 0.6667, 0.8333, 0.1773], ["C", 0.5, 1.0, 0.1773], ["C", 0.6667, 0.3333, 0.1773], ["C", 0.8333, 0.6667, 0.1773], ["C", 0.8333, 0.1667, 0.1773], ["Si", 1.0, 0.5, 0.2183], ["Si", 0.1667, 0.8333, 0.2183], ["Si", 0.0, 0.0, 0.2183], ["Si", 0.1667, 0.3333, 0.2183], ["Si", 0.3333, 0.6667, 0.2183], ["Si", 0.3333, 0.1667, 0.2183], ["Si", 0.5, 0.5, 0.2183], ["Si", 0.6667, 0.8333, 0.2183], ["Si", 0.5, 1.0, 0.2183], ["Si", 0.6667, 0.3333, 0.2183], ["Si", 0.8333, 0.6667, 0.2183], ["Si", 0.8333, 0.1667, 0.2183], ["C", 0.1667, 0.6667, 0.232], ["C", 0.3333, 0.0, 0.232], ["C", 0.1667, 0.1667, 0.232], ["C", 0.3333, 0.5, 0.232], ["C", 0.5, 0.8333, 0.232], ["C", 0.5, 0.3333, 0.232], ["C", 0.6667, 0.6667, 0.232], ["C", 0.8333, 0.0, 0.232], ["C", 0.6667, 0.1667, 0.232], ["C", 0.8333, 0.5, 0.232], ["C", 0.0, 0.8333, 0.232], ["C", 0.0, 0.3333, 0.232], ["H", 0.1667, 0.6667, 0.2552], ["H", 0.3333, 0.0, 0.2552], ["H", 0.1667, 0.1667, 0.2552], ["H", 0.3333, 0.5, 0.2552], ["H", 0.5, 0.8333, 0.2552], ["H", 0.5, 0.3333, 0.2552], ["H", 0.6667, 0.6667, 0.2552], ["H", 0.8333, 0.0, 0.2552], ["H", 0.6667, 0.1667, 0.2552], ["H", 0.8333, 0.5, 0.2552], ["H", 0.0, 0.8333, 0.2552], ["H", 0.0, 0.3333, 0.2552], ["O", 0.0115, 0.3143, 0.7056], ["O", 0.8257, 0.167, 0.6293], ["La", 0.7646, 0.2562, 0.7704], ["Ta", 0.2109, 0.5203, 0.8628], ["O", 0.462, 0.5778, 0.7134], ["Ta", 0.8055, 0.0254, 0.9377], ["O", 0.1631, 0.3524, 0.9644], ["O", 0.9028, 0.436, 0.9217], ["O", 0.7023, 0.4124, 0.871], ["O", 0.3785, 0.5051, 0.8751], ["O", 0.1911, 0.418, 0.8288], ["Ta", 0.9742, 0.473, 0.7042], ["O", 0.1449, 0.9178, 0.8213], ["O", 0.0058, 0.5153, 0.6278], ["O", 0.8705, 0.6838, 0.8488], ["O", 0.2879, 0.7067, 0.853], ["O", 0.6702, 0.8402, 0.6281], ["O", 0.6751, 0.7999, 0.7562], ["O", 0.4574, 0.8446, 0.7298], ["Ta", 0.1722, 0.3435, 0.7877], ["O", 0.1839, 0.4797, 0.9096], ["O", 0.4553, 0.3365, 0.9024], ["O", 0.3407, 0.6955, 0.9639], ["O", 0.8227, 0.2506, 0.8396], ["O", 0.8557, 0.1926, 0.9657], ["La", 0.1737, 0.0257, 0.6635], ["O", 0.308, 0.6624, 0.6303], ["Ta", 0.1017, 0.6347, 0.7716], ["Ta", 0.8483, 0.4471, 0.8435], ["Ta", 0.4779, 0.6856, 0.7444], ["O", 0.3128, 0.2686, 0.7962], ["O", 0.3319, 0.1699, 0.9641], ["O", 0.1576, 0.8283, 0.6286], ["La", 0.3129, 0.9308, 0.8629], ["O", 0.0268, 0.5115, 0.9668], ["O", 0.4993, 0.177, 0.7781], ["O", 0.8946, 0.6864, 0.9072], ["Ta", 0.7977, 0.9206, 0.6604], ["Ta", 0.7366, 0.0459, 0.8378], ["O", 0.671, 0.3218, 0.6298], ["O", 0.3274, 0.1673, 0.6307], ["O", 0.8454, 0.4289, 0.7353], ["Ta", 0.8781, 0.8243, 0.8807], ["O", 0.4418, 0.8105, 0.9116], ["La", 0.4643, 0.6162, 0.927], ["La", 0.1896, 0.1209, 0.926], ["O", 0.711, 0.3799, 0.8098], ["O", 0.0499, 0.4307, 0.7795], ["Ta", 0.3416, 0.8591, 0.9367], ["O", 0.7021, 0.0171, 0.6762], ["Ta", 0.9649, 0.77, 0.8121], ["O", 0.8625, 0.6613, 0.9651], ["O", 0.5117, 0.5034, 0.6317], ["O", 0.963, 0.0216, 0.6879], ["Ta", 0.8495, 0.9785, 0.7692], ["Ta", 0.0372, 0.3721, 0.9359], ["Ta", 0.4076, 0.9521, 0.7043], ["O", 0.2875, 0.0002, 0.7228], ["Ta", 0.0566, 0.174, 0.7173], ["O", 0.9907, 0.1912, 0.9192], ["La", 0.6103, 0.2456, 0.9225], ["O", 0.6758, 0.8675, 0.9642], ["O", 0.0111, 0.4827, 0.8657], ["O", 0.1214, 0.6205, 0.7317], ["O", 0.8616, 0.8599, 0.8013], ["O", 0.5351, 0.4679, 0.8305], ["O", 0.9935, 0.0185, 0.9632], ["O", 0.5347, 0.128, 0.6871], ["O", 0.9841, 0.631, 0.6795], ["O", 0.1601, 0.7283, 0.916], ["O", 0.8432, 0.1137, 0.7435], ["La", 0.322, 0.4564, 0.6658], ["O", 0.6723, 0.3395, 0.9653], ["O", 0.8396, 0.6705, 0.628], ["O", 0.0065, 0.1607, 0.7936], ["O", 0.012, 0.0037, 0.7469], ["O", 0.6542, 0.6513, 0.8873], ["O", 0.7173, 0.0204, 0.7974], ["O", 0.4851, 0.9989, 0.9646], ["O", 0.2863, 0.8464, 0.6753], ["O", 0.269, 0.7932, 0.781], ["O", 0.0051, 0.75, 0.7713], ["O", 0.8288, 0.8962, 0.9138], ["O", 0.5599, 0.985, 0.852], ["Ta", 0.9792, 0.6374, 0.9359], ["Ta", 0.1451, 0.6633, 0.6517], ["O", 0.8058, 0.3456, 0.6781], ["O", 0.5261, 0.03, 0.6303], ["O", 0.1722, 0.5517, 0.6803], ["O", 0.3584, 0.0209, 0.9138], ["Ta", 0.5421, 0.4701, 0.8715], ["La", 0.2358, 0.0187, 0.7705], ["La", 0.7216, 0.531, 0.663], ["O", 0.9722, 0.9837, 0.6311], ["O", 0.6965, 0.0781, 0.9167], ["O", 0.5028, 0.5118, 0.9645], ["O", 0.0765, 0.9488, 0.8831], ["Ta", 0.684, 0.1697, 0.6553], ["O", 0.8175, 0.9435, 0.8566], ["O", 0.3513, 0.5576, 0.7719], ["O", 0.1594, 0.8217, 0.9642], ["Ta", 0.4927, 0.2888, 0.8105], ["O", 0.1795, 0.2876, 0.7486], ["O", 0.2233, 0.2311, 0.6941], ["O", 0.1655, 0.3304, 0.6307], ["O", 0.9829, 0.589, 0.8129], ["O", 0.7351, 0.7516, 0.679], ["O", 0.432, 0.1678, 0.8412]]}, "structure_after_r2scan": {"lattice_angstrom": [[9.228, 5.328, 0.0], [-9.228, 5.328, 0.0], [0.0, 0.0, 46.134]], "sites_fractional": [["Si", 0.9956, 0.4979, 0.592], ["Si", 0.1629, 0.8303, 0.5929], ["Si", 0.9922, 0.9951, 0.5947], ["Si", 0.1644, 0.3305, 0.5955], ["Si", 0.3277, 0.6624, 0.5942], ["Si", 0.3296, 0.165, 0.5955], ["Si", 0.5009, 0.4983, 0.596], ["Si", 0.6629, 0.8306, 0.5924], ["Si", 0.5003, 0.0007, 0.5945], ["Si", 0.6631, 0.3272, 0.594], ["Si", 0.8321, 0.6666, 0.5932], ["Si", 0.8315, 0.1659, 0.593], ["C", 0.1641, 0.6648, 0.5795], ["C", 0.332, 0.9988, 0.5814], ["C", 0.1618, 0.1626, 0.5815], ["C", 0.333, 0.4982, 0.5816], ["C", 0.4949, 0.8308, 0.5811], ["C", 0.4977, 0.3308, 0.5815], ["C", 0.6642, 0.6643, 0.5802], ["C", 0.8304, 0.9988, 0.5801], ["C", 0.665, 0.1644, 0.5796], ["C", 0.8282, 0.4967, 0.5802], ["C", 0.9984, 0.8332, 0.5801], ["C", 0.999, 0.332, 0.5805], ["Si", 0.1665, 0.6664, 0.539], ["Si", 0.3333, 0.0001, 0.5399], ["Si", 0.1656, 0.1657, 0.5402], ["Si", 0.3336, 0.4996, 0.5402], ["Si", 0.4986, 0.8327, 0.5397], ["Si", 0.4995, 0.3329, 0.5401], ["Si", 0.6657, 0.6656, 0.5395], ["Si", 0.8334, 0.0001, 0.5393], ["Si", 0.6662, 0.1663, 0.5392], ["Si", 0.8319, 0.4991, 0.5393], ["Si", 0.9999, 0.8338, 0.5393], ["Si", 0.0, 0.3329, 0.5395], ["C", 0.1667, 0.5, 0.5259], ["C", 0.3333, 0.8333, 0.5259], ["C", 0.1667, 1.0, 0.5259], ["C", 0.3333, 0.3333, 0.5259], ["C", 0.5, 0.6667, 0.5259], ["C", 0.5, 0.1667, 0.5259], ["C", 0.6667, 0.5, 0.5259], ["C", 0.8333, 0.8333, 0.5259], ["C", 0.6667, 1.0, 0.5259], ["C", 0.8333, 0.3333, 0.5259], ["C", 0.0, 0.6667, 0.5259], ["C", 0.0, 0.1667, 0.5259], ["Si", 0.1667, 0.5, 0.4849], ["Si", 0.3333, 0.8333, 0.4849], ["Si", 0.1667, 1.0, 0.4849], ["Si", 0.3333, 0.3333, 0.4849], ["Si", 0.5, 0.6667, 0.4849], ["Si", 0.5, 0.1667, 0.4849], ["Si", 0.6667, 0.5, 0.4849], ["Si", 0.8333, 0.8333, 0.4849], ["Si", 0.6667, 1.0, 0.4849], ["Si", 0.8333, 0.3333, 0.4849], ["Si", 0.0, 0.6667, 0.4849], ["Si", 0.0, 0.1667, 0.4849], ["C", 0.1667, 0.6667, 0.4712], ["C", 0.3333, 0.0, 0.4712], ["C", 0.1667, 0.1667, 0.4712], ["C", 0.3333, 0.5, 0.4712], ["C", 0.5, 0.8333, 0.4712], ["C", 0.5, 0.3333, 0.4712], ["C", 0.6667, 0.6667, 0.4712], ["C", 0.8333, 0.0, 0.4712], ["C", 0.6667, 0.1667, 0.4712], ["C", 0.8333, 0.5, 0.4712], ["C", 0.0, 0.8333, 0.4712], ["C", 0.0, 0.3333, 0.4712], ["Si", 0.1667, 0.6667, 0.4303], ["Si", 0.3333, 0.0, 0.4303], ["Si", 0.1667, 0.1667, 0.4303], ["Si", 0.3333, 0.5, 0.4303], ["Si", 0.5, 0.8333, 0.4303], ["Si", 0.5, 0.3333, 0.4303], ["Si", 0.6667, 0.6667, 0.4303], ["Si", 0.8333, 0.0, 0.4303], ["Si", 0.6667, 0.1667, 0.4303], ["Si", 0.8333, 0.5, 0.4303], ["Si", 0.0, 0.8333, 0.4303], ["Si", 0.0, 0.3333, 0.4303], ["C", 1.0, 0.5, 0.4168], ["C", 0.1667, 0.8333, 0.4168], ["C", 0.0, 0.0, 0.4168], ["C", 0.1667, 0.3333, 0.4168], ["C", 0.3333, 0.6667, 0.4168], ["C", 0.3333, 0.1667, 0.4168], ["C", 0.5, 0.5, 0.4168], ["C", 0.6667, 0.8333, 0.4168], ["C", 0.5, 1.0, 0.4168], ["C", 0.6667, 0.3333, 0.4168], ["C", 0.8333, 0.6667, 0.4168], ["C", 0.8333, 0.1667, 0.4168], ["Si", 1.0, 0.5, 0.3757], ["Si", 0.1667, 0.8333, 0.3757], ["Si", 0.0, 0.0, 0.3757], ["Si", 0.1667, 0.3333, 0.3757], ["Si", 0.3333, 0.6667, 0.3757], ["Si", 0.3333, 0.1667, 0.3757], ["Si", 0.5, 0.5, 0.3757], ["Si", 0.6667, 0.8333, 0.3757], ["Si", 0.5, 1.0, 0.3757], ["Si", 0.6667, 0.3333, 0.3757], ["Si", 0.8333, 0.6667, 0.3757], ["Si", 0.8333, 0.1667, 0.3757], ["C", 0.1667, 0.6667, 0.362], ["C", 0.3333, 0.0, 0.362], ["C", 0.1667, 0.1667, 0.362], ["C", 0.3333, 0.5, 0.362], ["C", 0.5, 0.8333, 0.362], ["C", 0.5, 0.3333, 0.362], ["C", 0.6667, 0.6667, 0.362], ["C", 0.8333, 0.0, 0.362], ["C", 0.6667, 0.1667, 0.362], ["C", 0.8333, 0.5, 0.362], ["C", 0.0, 0.8333, 0.362], ["C", 0.0, 0.3333, 0.362], ["H", 0.1667, 0.6667, 0.3388], ["H", 0.3333, 0.0, 0.3388], ["H", 0.1667, 0.1667, 0.3388], ["H", 0.3333, 0.5, 0.3388], ["H", 0.5, 0.8333, 0.3388], ["H", 0.5, 0.3333, 0.3388], ["H", 0.6667, 0.6667, 0.3388], ["H", 0.8333, 0.0, 0.3388], ["H", 0.6667, 0.1667, 0.3388], ["H", 0.8333, 0.5, 0.3388], ["H", 0.0, 0.8333, 0.3388], ["H", 0.0, 0.3333, 0.3388], ["Si", 0.0047, 0.4988, 0.0022], ["Si", 0.1687, 0.8403, 0.0014], ["Si", 0.9993, 0.001, 0.9993], ["Si", 0.1685, 0.3343, 0.0003], ["Si", 0.3347, 0.6692, 0.0003], ["Si", 0.3395, 0.1699, 0.999], ["Si", 0.502, 0.5031, 0.9983], ["Si", 0.6681, 0.8354, 0.0007], ["Si", 0.4969, 0.9978, 0.9991], ["Si", 0.6739, 0.3422, 0.9987], ["Si", 0.8399, 0.6681, 0.0007], ["Si", 0.8361, 0.1683, 0.0007], ["C", 0.1688, 0.6702, 0.0137], ["C", 0.3366, 0.0037, 0.0143], ["C", 0.1693, 0.1674, 0.0125], ["C", 0.3346, 0.502, 0.0129], ["C", 0.5013, 0.8344, 0.0136], ["C", 0.5046, 0.3379, 0.0125], ["C", 0.6704, 0.6686, 0.0126], ["C", 0.8342, 0.0015, 0.0139], ["C", 0.6668, 0.1684, 0.0116], ["C", 0.8383, 0.5017, 0.0144], ["C", 0.0013, 0.8371, 0.0139], ["C", 0.0022, 0.3322, 0.0147], ["Si", 0.1671, 0.6674, 0.0547], ["Si", 0.3342, 0.0009, 0.0547], ["Si", 0.1672, 0.1665, 0.054], ["Si", 0.3336, 0.5002, 0.0542], ["Si", 0.5, 0.8335, 0.0545], ["Si", 0.5009, 0.3341, 0.0538], ["Si", 0.6672, 0.6667, 0.0541], ["Si", 0.8336, 0.0001, 0.0547], ["Si", 0.666, 0.1667, 0.0538], ["Si", 0.8337, 0.4999, 0.0549], ["Si", 0.0001, 0.8342, 0.0547], ["Si", 0.0002, 0.3327, 0.0551], ["C", 0.1667, 0.5, 0.0681], ["C", 0.3333, 0.8333, 0.0681], ["C", 0.1667, 1.0, 0.0681], ["C", 0.3333, 0.3333, 0.0681], ["C", 0.5, 0.6667, 0.0681], ["C", 0.5, 0.1667, 0.0681], ["C", 0.6667, 0.5, 0.0681], ["C", 0.8333, 0.8333, 0.0681], ["C", 0.6667, 1.0, 0.0681], ["C", 0.8333, 0.3333, 0.0681], ["C", 0.0, 0.6667, 0.0681], ["C", 0.0, 0.1667, 0.0681], ["Si", 0.1667, 0.5, 0.1092], ["Si", 0.3333, 0.8333, 0.1092], ["Si", 0.1667, 1.0, 0.1092], ["Si", 0.3333, 0.3333, 0.1092], ["Si", 0.5, 0.6667, 0.1092], ["Si", 0.5, 0.1667, 0.1092], ["Si", 0.6667, 0.5, 0.1092], ["Si", 0.8333, 0.8333, 0.1092], ["Si", 0.6667, 1.0, 0.1092], ["Si", 0.8333, 0.3333, 0.1092], ["Si", 0.0, 0.6667, 0.1092], ["Si", 0.0, 0.1667, 0.1092], ["C", 0.1667, 0.6667, 0.1228], ["C", 0.3333, 0.0, 0.1228], ["C", 0.1667, 0.1667, 0.1228], ["C", 0.3333, 0.5, 0.1228], ["C", 0.5, 0.8333, 0.1228], ["C", 0.5, 0.3333, 0.1228], ["C", 0.6667, 0.6667, 0.1228], ["C", 0.8333, 0.0, 0.1228], ["C", 0.6667, 0.1667, 0.1228], ["C", 0.8333, 0.5, 0.1228], ["C", 0.0, 0.8333, 0.1228], ["C", 0.0, 0.3333, 0.1228], ["Si", 0.1667, 0.6667, 0.1637], ["Si", 0.3333, 0.0, 0.1637], ["Si", 0.1667, 0.1667, 0.1637], ["Si", 0.3333, 0.5, 0.1637], ["Si", 0.5, 0.8333, 0.1637], ["Si", 0.5, 0.3333, 0.1637], ["Si", 0.6667, 0.6667, 0.1637], ["Si", 0.8333, 0.0, 0.1637], ["Si", 0.6667, 0.1667, 0.1637], ["Si", 0.8333, 0.5, 0.1637], ["Si", 0.0, 0.8333, 0.1637], ["Si", 0.0, 0.3333, 0.1637], ["C", 1.0, 0.5, 0.1773], ["C", 0.1667, 0.8333, 0.1773], ["C", 0.0, 0.0, 0.1773], ["C", 0.1667, 0.3333, 0.1773], ["C", 0.3333, 0.6667, 0.1773], ["C", 0.3333, 0.1667, 0.1773], ["C", 0.5, 0.5, 0.1773], ["C", 0.6667, 0.8333, 0.1773], ["C", 0.5, 1.0, 0.1773], ["C", 0.6667, 0.3333, 0.1773], ["C", 0.8333, 0.6667, 0.1773], ["C", 0.8333, 0.1667, 0.1773], ["Si", 1.0, 0.5, 0.2183], ["Si", 0.1667, 0.8333, 0.2183], ["Si", 0.0, 0.0, 0.2183], ["Si", 0.1667, 0.3333, 0.2183], ["Si", 0.3333, 0.6667, 0.2183], ["Si", 0.3333, 0.1667, 0.2183], ["Si", 0.5, 0.5, 0.2183], ["Si", 0.6667, 0.8333, 0.2183], ["Si", 0.5, 1.0, 0.2183], ["Si", 0.6667, 0.3333, 0.2183], ["Si", 0.8333, 0.6667, 0.2183], ["Si", 0.8333, 0.1667, 0.2183], ["C", 0.1667, 0.6667, 0.232], ["C", 0.3333, 0.0, 0.232], ["C", 0.1667, 0.1667, 0.232], ["C", 0.3333, 0.5, 0.232], ["C", 0.5, 0.8333, 0.232], ["C", 0.5, 0.3333, 0.232], ["C", 0.6667, 0.6667, 0.232], ["C", 0.8333, 0.0, 0.232], ["C", 0.6667, 0.1667, 0.232], ["C", 0.8333, 0.5, 0.232], ["C", 0.0, 0.8333, 0.232], ["C", 0.0, 0.3333, 0.232], ["H", 0.1667, 0.6667, 0.2552], ["H", 0.3333, 0.0, 0.2552], ["H", 0.1667, 0.1667, 0.2552], ["H", 0.3333, 0.5, 0.2552], ["H", 0.5, 0.8333, 0.2552], ["H", 0.5, 0.3333, 0.2552], ["H", 0.6667, 0.6667, 0.2552], ["H", 0.8333, 0.0, 0.2552], ["H", 0.6667, 0.1667, 0.2552], ["H", 0.8333, 0.5, 0.2552], ["H", 0.0, 0.8333, 0.2552], ["H", 0.0, 0.3333, 0.2552], ["O", 0.9915, 0.2771, 0.7082], ["O", 0.8234, 0.1668, 0.6288], ["La", 0.7458, 0.2129, 0.7684], ["Ta", 0.1945, 0.468, 0.8631], ["O", 0.4137, 0.5677, 0.7182], ["Ta", 0.8071, 0.9954, 0.9374], ["O", 0.1575, 0.3346, 0.9645], ["O", 0.8684, 0.3662, 0.9212], ["O", 0.6864, 0.3706, 0.8709], ["O", 0.3553, 0.4484, 0.8776], ["O", 0.161, 0.3486, 0.8306], ["Ta", 0.9718, 0.4463, 0.7041], ["O", 0.1435, 0.8624, 0.8218], ["O", 0.9979, 0.5113, 0.6275], ["O", 0.8652, 0.6417, 0.8486], ["O", 0.2799, 0.6481, 0.8492], ["O", 0.6656, 0.834, 0.6275], ["O", 0.6287, 0.7581, 0.761], ["O", 0.447, 0.842, 0.7348], ["Ta", 0.1616, 0.2903, 0.7894], ["O", 0.1593, 0.4456, 0.908], ["O", 0.4397, 0.275, 0.9028], ["O", 0.3347, 0.6828, 0.9643], ["O", 0.8084, 0.2039, 0.8452], ["O", 0.8482, 0.1687, 0.9646], ["La", 0.1714, 0.0094, 0.6631], ["O", 0.3045, 0.6545, 0.6304], ["Ta", 0.0855, 0.5702, 0.7693], ["Ta", 0.831, 0.3985, 0.8445], ["Ta", 0.4245, 0.6545, 0.7521], ["O", 0.2925, 0.2076, 0.7995], ["O", 0.3485, 0.1696, 0.9638], ["O", 0.155, 0.8173, 0.6289], ["La", 0.3071, 0.8693, 0.8645], ["O", 0.0099, 0.4825, 0.9665], ["O", 0.4771, 0.126, 0.7772], ["O", 0.8427, 0.6137, 0.9067], ["Ta", 0.7907, 0.8958, 0.6599], ["Ta", 0.7304, 0.0014, 0.8403], ["O", 0.6671, 0.3129, 0.6302], ["O", 0.3217, 0.1602, 0.6308], ["O", 0.868, 0.4225, 0.7397], ["Ta", 0.8582, 0.7708, 0.8813], ["O", 0.3773, 0.7579, 0.9083], ["La", 0.498, 0.6409, 0.9257], ["La", 0.1856, 0.0825, 0.9279], ["O", 0.6902, 0.3162, 0.8108], ["O", 0.0327, 0.3678, 0.7785], ["Ta", 0.2982, 0.8146, 0.939], ["O", 0.7129, 0.0088, 0.6749], ["Ta", 0.9632, 0.7199, 0.8117], ["O", 0.8636, 0.6612, 0.9656], ["O", 0.5101, 0.4962, 0.6317], ["O", 0.9557, 0.9824, 0.6879], ["Ta", 0.822, 0.9243, 0.7696], ["Ta", 0.026, 0.3381, 0.9359], ["Ta", 0.3931, 0.9328, 0.7072], ["O", 0.2675, 0.9871, 0.7217], ["Ta", 0.037, 0.1335, 0.7175], ["O", 0.9861, 0.1569, 0.9186], ["La", 0.5839, 0.1873, 0.9273], ["O", 0.6703, 0.849, 0.9647], ["O", 0.0022, 0.4548, 0.8647], ["O", 0.1376, 0.5798, 0.7301], ["O", 0.8586, 0.8049, 0.7979], ["O", 0.5062, 0.3992, 0.8325], ["O", 0.9853, 0.9987, 0.9636], ["O", 0.5292, 0.0998, 0.6882], ["O", 0.9821, 0.6123, 0.6812], ["O", 0.1016, 0.6759, 0.9256], ["O", 0.8276, 0.0723, 0.7449], ["La", 0.3211, 0.4409, 0.6659], ["O", 0.6991, 0.3659, 0.9632], ["O", 0.8375, 0.672, 0.6283], ["O", 0.9993, 0.0958, 0.7925], ["O", 0.9691, 0.94, 0.7438], ["O", 0.6303, 0.6087, 0.884], ["O", 0.7161, 0.9872, 0.7997], ["O", 0.476, 0.9809, 0.9633], ["O", 0.2795, 0.8209, 0.6772], ["O", 0.2737, 0.6887, 0.7788], ["O", 0.0298, 0.72, 0.7712], ["O", 0.7956, 0.8419, 0.9143], ["O", 0.5493, 0.9209, 0.853], ["Ta", 0.905, 0.5541, 0.9378], ["Ta", 0.1423, 0.6492, 0.6523], ["O", 0.7953, 0.3274, 0.6802], ["O", 0.522, 0.0202, 0.6302], ["O", 0.1485, 0.5095, 0.6773], ["O", 0.3349, 0.9777, 0.9139], ["Ta", 0.5181, 0.4157, 0.8729], ["La", 0.1954, 0.9946, 0.7687], ["La", 0.727, 0.5199, 0.6623], ["O", 0.97, 0.9771, 0.631], ["O", 0.6835, 0.0302, 0.9166], ["O", 0.5008, 0.5148, 0.9633], ["O", 0.0525, 0.8904, 0.887], ["Ta", 0.6785, 0.1529, 0.6554], ["O", 0.8156, 0.8966, 0.8559], ["O", 0.3297, 0.4791, 0.7753], ["O", 0.1774, 0.8555, 0.9661], ["Ta", 0.4751, 0.2234, 0.8122], ["O", 0.167, 0.2117, 0.7498], ["O", 0.2027, 0.2097, 0.6929], ["O", 0.1662, 0.3301, 0.6303], ["O", 0.9537, 0.5287, 0.81], ["O", 0.7071, 0.7224, 0.6782], ["O", 0.4218, 0.0981, 0.842]]}, "definitions": "The barrier for holes is the channel's valence edge less the insulator's, and that for electrons is the insulator's conduction edge less the channel's. By our own rule, the glass's valence edge passes over one filled level for every 20 anions, which in oxides usually puts it 0.2 to 0.7 eV under the highest, and with nitrogen can put it further. Its conduction edge passes over up to as many empty levels that are spread over fewer than ten atoms.", "notes_on_the_results": {"known_limit": "Against 12 measured cases on GaN and SiC, ten of this method's conduction edges were within about 0.8 eV, as often high as low. MgO's was about 3 eV too low, and that of an oxide of Al and Ti 1.5 eV too high. So a change in the barrier for electrons between insulators was no better than predicting none. "}, "run_times": ["r²SCAN and HSE06 on the channel's crystal (8 atoms): 8 s on 16 vCPUs (Intel Xeon).", "melt, quench and vibrations of the glass with PET-MAD, 6 runs (96 atoms): 793 to 2,011 s each on 4 vCPUs (AMD EPYC, Intel Xeon).", "r²SCAN relaxation of the glass in the DFT code, 6 runs (96 atoms): 142 to 574 s each on 16 vCPUs (AMD EPYC, Intel Xeon).", "levels of the glass in the DFT code, once with HSE06 and twice with dielectric-dependent PBE0, 6 runs (96 atoms): 222 to 411 s each on 16 vCPUs (AMD EPYC, Intel Xeon).", "melt and quench of the insulator on the channel with PET-MAD, 10 runs (276 atoms): 872 to 1,686 s each on 16 vCPUs (AMD EPYC, Intel Xeon).", "r²SCAN relaxation of the stack in the DFT code, 10 runs (372 atoms): 216 to 773 s each on 16 vCPUs (AMD EPYC, Intel Xeon)."]}